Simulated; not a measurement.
{"formula": "La2YScS6", "space_group": "P2_1/c", "property": "Bader charges", "method": {"name": "r²SCAN, with Bader's analysis of the density", "program": "our DFT code", "known_error": "In our tests on over 100 crystals, our DFT code's and VASP's mean charges of an element differed by 0.01 e in the median, and by about 0.3 e at most, in perchlorates, where our DFT code's match a calculation with all the electrons."}, "notes": ["A Bader charge is not an oxidation state: in a salt it's usually smaller, and in an alloy it also counts how the atoms share the space.", "Our own script averages the atoms' charges, and gives any maximum of the density on a bond between two like atoms of a non-metal or metalloid to those atoms.", "The remaining notes are on the crystal's structure and ground state.", "The gap in r²SCAN is typically 20 to 30% too narrow, by our tests."], "values": {"mean_charges_e": {"La": 1.97, "Y": 2.01, "Sc": 1.89, "S": -1.31}, "mean_basin_volumes_Å3": {"La": 21.3, "Y": 14.0, "Sc": 10.0, "S": 29.1}}, "structure": {"cell": {"a": 6.696, "b": 7.32, "c": 11.844, "beta": 123.84}, "sites": [["La", "4e", 0.2849, 0.0918, 0.7512], ["Y", "2a", 0, 0, 0], ["Sc", "2d", 0.5, 0, 0.5], ["S", "4e", 0.1272, 0.0435, 0.2576], ["S", "4e", 0.2519, 0.6831, 0.0639], ["S", "4e", 0.3914, 0.1943, 0.0655]], "relaxed_in": "r²SCAN", "starting_structure": "a calculated one from the Alexandria database"}, "ground_state": {"method": "r²SCAN", "program": "our DFT code", "energy_above_hull_meV_per_atom": 12, "magnetic_order": "none"}, "run_times": {"this_property": ["Our DFT code, r²SCAN single point with Bader charges (20 atoms, 90 k-points): 17 s on 16 vCPUs (AMD EPYC)."]}}